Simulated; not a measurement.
{"formula": "ZrPd9Al2", "space_group": "P4/mmm", "property": "electric field gradients and quadrupole couplings", "method": {"name": "r²SCAN", "program": "our DFT code", "known_error": "In our tests on 74 crystals, 83 quadrupole couplings of various elements lay typically 10% from the measured ones, and within 25% four times in five, though small ones can be far off."}, "notes": ["The gradients are for atoms at rest. Vzz is the tensor's principal value of largest size. A coupling is the size of eQVzz/h, for the isotope's tabulated quadrupole moment Q (Stone, IAEA, INDC(NDS)-0833, 2021). A site's number counts its element's sites in the structure's order."], "caution": "Some of these results are doubtful; see the notes after them.", "structure": {"cell": {"a": 3.947, "c": 11.568}, "sites": [["Zr", "1a", 0, 0, 0], ["Pd", "1c", 0.5, 0.5, 0], ["Pd", "2e", 0, 0.5, 0.5], ["Pd", "2h", 0.5, 0.5, 0.336], ["Pd", "4i", 0, 0.5, 0.1736], ["Al", "2g", 0, 0, 0.3418]], "relaxed_in": "r²SCAN", "starting_structure": "a calculated one from the Alexandria database"}, "values": {"sites": {"Zr": {"Vzz_1e21_V_per_m2": 0.02}, "Pd1": {"Vzz_1e21_V_per_m2": -11.9, "asymmetry": 0.0, "isotope": "105Pd", "quadrupole_coupling_size_MHz": 191, "highest_NQR_line_MHz": 57.2}, "Pd2": {"Vzz_1e21_V_per_m2": -5.99, "asymmetry": 0.09, "isotope": "105Pd", "quadrupole_coupling_size_MHz": 95.5, "highest_NQR_line_MHz": 28.6}, "Pd3": {"Vzz_1e21_V_per_m2": -4.14, "asymmetry": 0.0, "isotope": "105Pd", "quadrupole_coupling_size_MHz": 66.1, "highest_NQR_line_MHz": 19.8}, "Pd4": {"Vzz_1e21_V_per_m2": -7.55, "asymmetry": 0.23, "isotope": "105Pd", "quadrupole_coupling_size_MHz": 121, "highest_NQR_line_MHz": 35.8}, "Al": {"Vzz_1e21_V_per_m2": 0.01}}}, "ground_state": {"method": "r²SCAN", "program": "our DFT code", "energy_above_hull_meV_per_atom": 22, "magnetic_order": "none"}, "notes_on_the_results": {"notes": ["By Löwdin's projections, Al's p orbital along the axis of Vzz holds 0.68 electrons, and the two across it 0.67 each on average. These counts move charge from anions to cations, so they compare only between sites with like neighbours, and to about 0.03 electron. In our tests an imbalance of under 0.2 electron followed the gradient poorly.", "The gradient at Pd1, Pd2, Pd3 and Pd4 is what is left of large parts that cancel. In our repeats of gradients over 0.3 × 10²¹ V/m² that passed our other checks, our DFT code's and VASP's sizes differed by over a quarter at 3 of 36 sites of Pd and 12 of 55 of Pt.", "At Zr, Pd1, Pd2, Pd3 and Pd4, a coarser mesh of k-points may change the gradient by up to a quarter, or by 0.04 × 10²¹ V/m² where it is small.", "At Zr the asymmetry comes out as 0.00, and 91Zr's coupling and highest NQR line as 0.069 and 0.021 MHz. Only Vzz is given as a value, and it shows only that the gradient is near zero, since in a metal so small a one may be mostly the k-mesh's noise.", "At Al the asymmetry comes out as 0.00, with Vzz along c, and 27Al's coupling and highest NQR line as 0.02 and 0.006 MHz. Only Vzz is given as a value, and it shows only that the gradient is near zero, since in a metal so small a one may be mostly the k-mesh's noise."]}, "run_times": {"this_property": ["Our DFT code, r²SCAN single point with electric field gradients (12 atoms, 1,024 k-points): 12 s on 16 vCPUs (AMD EPYC).", "Our DFT code, r²SCAN single point with electric field gradients (12 atoms, 486 k-points): 28 s on 4 vCPUs (Intel Xeon).", "Our DFT code, r²SCAN single point (12 atoms, 486 k-points): 23 s on 4 vCPUs (AMD EPYC).", "Together these used 6.6 vCPU-minutes."]}}